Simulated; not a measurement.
{"formula": "V12AuGa3", "space_group": "Pmmm", "property": "orbital make-up of the electronic states", "method": {"name": "r²SCAN, with Löwdin's projections of the states", "program": "our DFT code", "known_error": "In our tests on 61 crystals, our DFT code and VASP agreed within 0.05 eV on a centre and 1 point on a share nine times in ten, but another choice of orbitals often changes a share by 10 to 60% of itself, and typically moves a centre by 0.1 eV, or by 0.3 for an early metal's d and 0.7 for a metal's p."}, "notes": ["Our DFT code projects the states on free atoms' orbitals, made orthogonal by Löwdin's method, and our own script averages over energy, so counts and shares are approximate.", "A shell's centre is the mean energy of the middle 80% of its filled states, over all its element's atoms, and its marks are the means around their 10% and 90% points. Its count includes its share of the bonds, so a formally empty shell has one too.", "Energies are from the Fermi level, and states are counted down to −12 eV, or −17 for V 3d, Ga 4s and Ga 4p. A shell may have gaps between its marks, so its centre is a mean and needn't be a level. Weight in a distant band can pull a mark far out, and the centre too.", "Densities of states are of both spins, and are converged to about 5%, except beside narrow peaks and in dips. Those at the Fermi level are averaged over about 0.1 eV, so beside a steep edge they take in its tail.", "The rest of the states lies in shells that aren't named, such as most elements' outer s, or in no orbital, as between the atoms. Most metals' empty p shells aren't projected on, so their neighbours' counts and shares take in part of that weight.", "These states are calculated without spin–orbit coupling, which would split Au 5d.", "The remaining notes are on the crystal's structure and ground state.", "r²SCAN can give a metal moments that are too large, or that the real one lacks, and can choose the wrong order."], "caution": "The crystal's structure or ground state is in some doubt; see the notes after the results.", "structure": {"cell": {"a": 4.821, "b": 4.816, "c": 9.654}, "sites": [["V", "2i", 0.248, 0, 0], ["V", "2j", 0.2502, 0, 0.5], ["V", "2r", 0, 0.5, 0.1248], ["V", "2r", 0, 0.5, 0.3733], ["V", "4v", 0.5, 0.2496, 0.2528], ["Au", "1f", 0.5, 0.5, 0], ["Ga", "1h", 0.5, 0.5, 0.5], ["Ga", "2q", 0, 0, 0.2505]], "relaxed_in": "r²SCAN", "starting_structure": "a calculated one from the Alexandria database"}, "values": {"filled_shells": {"V 3d": {"electrons_per_atom": 4.0, "centre_eV": -1.52, "lower_mark_eV": -3.7, "upper_mark_eV": -0.3}, "Au 5d": {"electrons_per_atom": 9.4, "centre_eV": -6.08, "lower_mark_eV": -6.3, "upper_mark_eV": -4.8}, "Ga 4s": {"electrons_per_atom": 1.2, "centre_eV": -7.29, "lower_mark_eV": -8.4, "upper_mark_eV": -4.3}, "Ga 4p": {"electrons_per_atom": 2.8, "centre_eV": -2.89, "lower_mark_eV": -4.7, "upper_mark_eV": -1.1}}, "states_at_the_fermi_level_per_eV_per_atom": 0.95, "mean_states_per_eV_per_atom_in_ranges_from_the_fermi_level": {"−1.5 to 0 eV": 1.17, "−0.3 to 0 eV": 1.01, "0 to 0.3 eV": 0.9, "0 to 1.5 eV": 0.8}, "shares_at_the_fermi_level_percent": {"V 3d": 85, "Ga 4p": 5, "Au 5d": 1, "the rest": 9}, "states_at_the_fermi_level_per_eV_per_atom_of_its_element": {"V 3d": 1.07, "Au 5d": 0.18, "Ga 4s": 0.017, "Ga 4p": 0.25}}, "ground_state": {"method": "r²SCAN", "program": "our DFT code", "energy_above_hull_meV_per_atom": 20, "magnetic_order": "antiferromagnetic"}, "notes_on_the_results": {"notes": ["Within 1.5 eV of the Fermi level the density of states, per eV and atom and averaged over about 0.1 eV, is highest (1.75) at the lower end of that range. Within 1.5 eV of the Fermi level it is lowest (0.67) at +0.90 eV.", "The remaining notes are on the crystal's structure and ground state.", "In its magnetic order, a distortion shifts atoms by up to 0.08 Å, which is averaged out in the structure that is given."]}, "run_times": {"this_property": ["Our DFT code, r²SCAN single point with density of states (16 atoms, 256 k-points, 1,372-point k-mesh for the density of states, spin-polarised): 16 min on 16 vCPUs (Intel Xeon)."]}}